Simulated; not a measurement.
{"case": "N in place of Si at the interface of CoSi₂(111) on Si(111), type A", "method": "The results below are calculated by density functional theory, and not measured. Each follows the name of its functional. The learned potential PET-MAD relaxed 170 starting structures. From its lowest, undistorted sites, forms found in other regions and displacements of the best, r²SCAN in our DFT code (PAW, 500 eV, Gaussian smearing of 0.1 eV) relaxed 30 to 0.02 eV/Å on a shifted 3×3 k-mesh, and gave the listed sites' values on 6×6. The slab has a dipole correction. Its two ends are held, at the distance that PET-MAD's relaxation or else the clean cell gave, unless r²SCAN's stress across it was over 0.3 GPa and so reset that. HSE06, also in our DFT code, ran on the whole cell at r²SCAN's structures. Its value is its difference from r²SCAN on 3×3, added to r²SCAN's. Taking that on 2×2 instead moves the energies and shifts that are given by up to 0.07 eV. For 3 of HSE06's sites our DFT code warned that a state with a gap or unpaired electrons might lie lower, which wasn't pursued. Band edges are the bulk crystal's in the same functional, placed in the cell by the potential at its atoms. A site has spin only where a moment is given. Nothing has spin–orbit coupling.", "check_against_measurements": "This method failed its check against measurements: r²SCAN missed 14 segregation and partition energies at silicides and germanides by 0.46 eV (root mean square), against 0.28 eV for guessing zero, though nearly all of those rest on one study each and about half weren't at equilibrium. Its shifts at the lowest site missed 22 measured changes in the effective barrier, mostly at unknown densities of dopant, by 0.26 eV, against 0.29 eV for guessing no change, and had the right sign for only 11 of the 15 that were 0.1 eV or more. No measurement tested the segregation energy from the semiconductor's interior, which site is lowest, the barriers themselves, or any value in HSE06 or at the lower density.", "numerical_checks": "In 24 cases at contacts, r²SCAN single points in VASP came within 0.08 eV of our DFT code's for one segregation energy each and any shift, and a finer k-mesh moved those by up to 0.04 eV. A longer search found no lower site for that energy but for a form of Se in Si that only a dense sheet can take. A slab thinner by a fifth moved four dopants' energies at one contact by up to 0.07 eV from the semiconductor's interior and 0.13 eV from the metal's.", "limits": "This is one ordered interface at 0 K, with one dopant atom in each cell. It has no steps, dislocations, vacancies, clusters or second phases, which can dominate a real sample, and nothing tests whether so much of the dopant would dissolve.", "interface": "Calculated figures here are r²SCAN's, unless another method is named. CoSi₂ (fluorite type, space group Fm-3m, with a = 5.32 Å before straining) is laid with its (111) face on Si(111), and its [1 0 −1] direction along the semiconductor's [1 0 −1]. The semiconductor has r²SCAN's own lattice, and the contact is strained to fit it, by +2.4% both along that direction and across it. That leaves it under a mean tension of 5.6 GPa, which a relaxed film lacks. That stress lowers a dopant's energy inside the contact by about 0.18 eV for each 5 Å³ that it adds, and does the opposite for one that shrinks the crystal. The Si ends in a plane of 4 Si. The next plane has 4 Si, and the one over it 4 Co. The bonds from the semiconductor to the contact, up to 1.2 times the sum of the covalent radii, are 4 Si–Si of 2.61 Å and 4 Si–Co of 2.33 Å. In type A the two crystals have the same orientation. Each Co atom at the interface has eight Si neighbours. The silicide has slid about 0.4 Å off the symmetric site, so the Si–Co bonds lean by 10°. The slab has 29 Å of the semiconductor under 16 Å of the contact. The contact's far face is held on the strained crystal's sites, and is bare. Hydrogen closes every bond of the semiconductor's far face. The learned potential PET-MAD searched over where each crystal ends and how the two lie, with single atoms of Co and Si added or removed, and r²SCAN relaxed 4 of its lowest structures. The lowest of those was taken. Short anneals with that potential then found no lower arrangement of the same atoms. The search may have missed a lower structure, and kept only abrupt ones, so any mixing or further reaction of the two crystals is left out. The structure wasn't compared with a measured one.", "definitions": "The segregation energy is that of the cell with N on the lowest site found at the interface, less that with it on the lowest found in one side's interior, both in place of Si. It is negative where the dopant prefers the interface, which reaches from about 4.5 Å under the boundary to 2.9 Å over it. The boundary is the height at which Si, below, meets CoSi₂. The energies in sites count from that lowest site at the interface. Every cell is neutral and has one dopant, so in an interior too the dopants form a sheet. Its carriers can pass to the other side, 1 to 2 nm away, so that reference isn't a bulk crystal's at a set Fermi level. The shift is the doped cell's barrier for electrons less the clean cell's, from the electrostatic potential at the deep atoms of each side, so that it includes any band bending in the first 1 to 2 nm. The barrier for holes changes by as much the other way. A barrier lies between the Fermi level and a band edge of bulk Si, and is negative where the Fermi level is in that band. N was also tried in place of Co or as an interstitial, with DFT only where the potential put that near the lowest. Sites that replace different atoms are compared at the chemical potentials that the crystals Si and CoSi₂ set.", "warnings": ["In r²SCAN the fit leaves CoSi₂ under a mean tension of 5.6 GPa, which can move a misfitting dopant's energy there by tenths of an eV from a relaxed film's.", "There is no value at a lower density, so how far the results are from a lone dopant's is untested.", "Some of these results are doubtful; see the notes after them."], "dopant_density_in_1e14_per_cm2": 1.95, "segregation_energy_eV": {"from the interior of Si": {"r2SCAN": -1.03, "HSE06": null}, "from the interior of CoSi₂": {"r2SCAN": -2.15, "HSE06": -2.08}}, "electron_barrier_shift_eV": {"r2SCAN": 0.1, "HSE06": 0.23}, "lowest_site_at_the_interface": {"relaxed_in": "r2SCAN", "place": "the second atomic layer of Si", "sort": "in place of Si", "height_over_the_boundary_A": -2.1, "neighbours": "3 Si at 1.80 to 1.86 Å", "replaces_atom": 71, "moved_off_that_site_A": 0.7}, "partition_energy_eV": {"inside CoSi₂ less inside Si": {"r2SCAN": 1.12, "HSE06": null}}, "barriers_eV": {"r2SCAN": {"clean": {"for electrons": 0.26, "for holes": 0.51}, "doped": {"for electrons": 0.36, "for holes": 0.41}}, "HSE06": {"clean": {"for electrons": 0.3, "for holes": 0.86}, "doped": {"for electrons": 0.53, "for holes": 0.63}}}, "over_all_sorts_of_site_in_r2SCAN": {"lowest_sort": {"at the interface": "as an interstitial", "inside Si": "as an interstitial", "inside CoSi₂": "as an interstitial"}, "segregation_energy_eV": {"from the interior of Si": -1.76, "from the interior of CoSi₂": -1.48}, "electron_barrier_shift_eV": 0.05}, "sites": [{"relaxed_in": "r2SCAN", "place": "the interior of Si", "sort": "as an interstitial", "height_over_the_boundary_A": -16.3, "neighbours": "3 Si at 1.72 to 1.77 Å", "largest_move_of_another_atom_A": 0.7, "counts_as_the_interface": false, "energy_eV": {"r2SCAN": 0.8}}, {"relaxed_in": "r2SCAN", "place": "the interior of Si", "sort": "in place of Si", "height_over_the_boundary_A": -14.7, "neighbours": "3 Si at 1.82 to 1.85 Å", "replaces_atom": 36, "moved_off_that_site_A": 0.5, "moment_muB": {"r2SCAN": 0.9}, "counts_as_the_interface": false, "energy_eV": {"r2SCAN": 1.03, "HSE06": null}, "raises_the_upper_ends_levels_against_the_lowers_by_eV": {"r2SCAN": -0.32}}, {"relaxed_in": "r2SCAN", "place": "the sixth atomic layer of Si", "sort": "in place of Si", "height_over_the_boundary_A": -8.4, "neighbours": "3 Si at 1.82 to 1.85 Å", "replaces_atom": 40, "moved_off_that_site_A": 0.5, "moment_muB": {"r2SCAN": 0.6}, "counts_as_the_interface": false, "energy_eV": {"r2SCAN": 0.96}, "raises_the_upper_ends_levels_against_the_lowers_by_eV": {"r2SCAN": -0.26}}, {"relaxed_in": "r2SCAN", "place": "the third atomic layer of Si", "sort": "in place of Si", "height_over_the_boundary_A": -4.1, "neighbours": "3 Si at 1.81 to 1.86 Å", "replaces_atom": 70, "moved_off_that_site_A": 0.6, "moment_muB": {"r2SCAN": 0.7}, "counts_as_the_interface": true, "energy_eV": {"r2SCAN": 0.86, "HSE06": null}, "electron_barrier_shift_eV": {"r2SCAN": 0.14, "HSE06": null}}, {"relaxed_in": "r2SCAN", "place": "the third atomic layer of Si", "sort": "in place of Si", "height_over_the_boundary_A": -4.1, "neighbours": "3 Si at 1.81 to 1.86 Å", "replaces_atom": 70, "moved_off_that_site_A": 0.5, "moment_muB": {"r2SCAN": 0.7}, "counts_as_the_interface": true, "energy_eV": {"r2SCAN": 0.94}, "electron_barrier_shift_eV": {"r2SCAN": 0.14}}, {"relaxed_in": "r2SCAN", "place": "the second atomic layer of Si", "sort": "in place of Si", "height_over_the_boundary_A": -2.1, "neighbours": "3 Si at 1.80 to 1.86 Å", "replaces_atom": 71, "moved_off_that_site_A": 0.7, "counts_as_the_interface": true, "energy_eV": {"r2SCAN": 0.0, "HSE06": 0.0}, "electron_barrier_shift_eV": {"r2SCAN": 0.1, "HSE06": 0.23}}, {"relaxed_in": "r2SCAN", "place": "the first atomic layer of Si", "sort": "in place of Si", "height_over_the_boundary_A": -2.0, "neighbours": "3 Si at 1.81 to 1.82 Å", "replaces_atom": 72, "moved_off_that_site_A": 0.9, "counts_as_the_interface": true, "energy_eV": {"r2SCAN": 0.61}, "electron_barrier_shift_eV": {"r2SCAN": 0.34}}, {"relaxed_in": "r2SCAN", "place": "the interface", "sort": "as an interstitial", "height_over_the_boundary_A": -0.9, "neighbours": "3 Si at 1.68 to 1.74 Å", "counts_as_the_interface": true, "energy_eV": {"r2SCAN": -0.96, "HSE06": -1.1}, "electron_barrier_shift_eV": {"r2SCAN": 0.05, "HSE06": 0.2}}, {"relaxed_in": "r2SCAN", "place": "the interface", "sort": "as an interstitial", "height_over_the_boundary_A": -0.9, "neighbours": "3 Si at 1.68 to 1.74 Å", "counts_as_the_interface": true, "energy_eV": {"r2SCAN": -0.88}, "electron_barrier_shift_eV": {"r2SCAN": 0.08}}, {"relaxed_in": "r2SCAN", "place": "the interior of CoSi₂", "sort": "in place of Si", "height_over_the_boundary_A": 8.2, "neighbours": "2 Si at 1.80 to 1.84 Å and 3 Co at 2.01 to 2.27 Å", "replaces_atom": 115, "moved_off_that_site_A": 1.0, "counts_as_the_interface": false, "energy_eV": {"r2SCAN": 2.15, "HSE06": 2.08}}, {"relaxed_in": "r2SCAN", "place": "the interior of CoSi₂", "sort": "as an interstitial", "height_over_the_boundary_A": 10.2, "neighbours": "2 Si at 1.67 Å and 2 Co at 1.97 Å", "counts_as_the_interface": false, "energy_eV": {"r2SCAN": 0.52}}], "change_in_an_electrons_potential_energy": {"about": "In r²SCAN, with the dopant on that lowest site: the median over the other atoms in slices of 4 Å, against the deep atoms of Si.", "height_over_the_boundary_A": [-30, -27, -22, -17, -14, -10, -6, -1, 2, 6, 10, 14, 17], "eV": [0.0, 0.0, 0.0, 0.0, 0.01, 0.02, 0.06, 0.1, 0.04, -0.08, -0.1, -0.1, -0.1]}, "why_null": ["For HSE06's segregation energy from Si, HSE06's partition energy, an energy in sites and a shift in sites: a run gave no sound result."], "structures": {"about": "Cartesian positions in Å, both relaxed in r²SCAN. The doped one has the lowest site at the interface, and began from PET-MAD's relaxed structure. Atoms count from 1.", "cell": [[7.6993, 0.0, 0.0], [-3.8496, 6.6678, 0.0], [0.0, 0.0, 61.8573]], "boundary_z": 38.2, "held_atoms": [1, 2, 8, 9, 15, 16, 22, 23, 29, 30, 31, 32, 120, 122, 123, 131, 133, 134, 142, 144, 145, 153, 155, 156], "clean": ["Si -1.918 3.330 7.995", "Si 0.006 4.441 8.755", "Si 0.004 4.441 11.109", "Si 1.928 5.553 11.896", "Si 1.926 5.554 14.252", "Si -3.850 6.665 15.038", "Si -3.852 6.666 17.396", "Si -3.843 6.663 7.995", "Si 1.931 1.107 8.755", "Si 1.929 1.107 11.109", "Si 3.853 2.219 11.896", "Si 3.850 2.220 14.252", "Si -1.925 3.331 15.038", "Si -1.927 3.332 17.396", "Si 1.931 3.330 7.995", "Si 3.856 4.441 8.755", "Si 3.854 4.441 11.109", "Si -1.921 5.553 11.896", "Si -1.924 5.554 14.252", "Si 0.000 6.665 15.038", "Si -0.002 6.666 17.395", "Si 0.006 6.663 7.995", "Si 5.781 1.107 8.755", "Si 5.779 1.108 11.109", "Si 0.003 2.219 11.896", "Si 0.001 2.220 14.252", "Si 1.925 3.331 15.038", "Si 1.923 3.332 17.396", "H -1.919 3.330 6.500", "H -3.844 6.664 6.500", "H 1.931 3.329 6.500", "H 0.006 6.664 6.500", "Si 1.922 1.110 18.181", "Si 1.919 1.111 20.539", "Si 3.844 2.222 21.325", "Si 3.841 2.223 23.682", "Si -1.934 3.335 24.468", "Si -1.936 3.336 26.825", "Si -0.011 4.447 27.611", "Si -0.012 4.449 29.969", "Si 1.912 5.561 30.754", "Si -0.003 4.444 18.182", "Si -0.005 4.444 20.539", "Si 1.919 5.556 21.325", "Si 1.917 5.557 23.682", "Si -3.859 6.669 24.468", "Si -3.860 6.670 26.825", "Si 1.913 1.113 27.611", "Si 1.912 1.115 29.969", "Si 3.837 2.227 30.754", "Si 5.771 1.110 18.181", "Si 5.769 1.111 20.539", "Si -0.006 2.222 21.325", "Si -0.008 2.223 23.682", "Si 1.916 3.335 24.468", "Si 1.914 3.336 26.825", "Si 3.838 4.447 27.611", "Si 3.837 4.449 29.969", "Si -1.938 5.561 30.754", "Si 3.847 4.444 18.182", "Si 3.844 4.444 20.539", "Si -1.931 5.556 21.325", "Si -1.933 5.557 23.682", "Si -0.009 6.669 24.468", "Si -0.011 6.669 26.825", "Si 5.763 1.113 27.611", "Si 5.762 1.115 29.969", "Si -0.013 2.227 30.754", "Si 1.914 5.564 33.113", "Si -0.011 0.008 33.895", "Si 3.776 6.631 36.254", "Si 1.899 1.107 37.165", "Si 0.305 0.221 39.043", "Si 3.839 2.230 33.113", "Si -1.936 3.342 33.895", "Si 5.701 3.297 36.254", "Si -0.026 4.441 37.165", "Si -1.620 3.554 39.043", "Si -1.935 5.564 33.113", "Si 3.839 0.008 33.895", "Si -0.073 6.630 36.254", "Si 5.748 1.107 37.165", "Si 4.155 0.220 39.043", "Si -0.010 2.230 33.113", "Si 1.914 3.342 33.895", "Si 1.852 3.297 36.254", "Si 3.823 4.441 37.165", "Si 2.230 3.554 39.043", "Co 4.144 4.660 39.467", "Si 4.146 4.662 41.868", "Si 0.280 2.428 40.339", "Co 2.226 5.775 42.581", "Si 2.256 5.758 44.889", "Si -1.622 3.551 43.322", "Co 6.068 1.326 39.467", "Si 6.071 1.328 41.868", "Si -1.645 5.762 40.339", "Co 4.151 2.441 42.581", "Si 4.181 2.424 44.889", "Si 0.303 0.217 43.322", "Co 0.294 4.660 39.467", "Si 0.297 4.662 41.868", "Si 4.129 2.428 40.339", "Co -1.624 5.775 42.581", "Si -1.594 5.758 44.889", "Si 2.228 3.551 43.322", "Co 2.219 1.326 39.467", "Si 2.221 1.328 41.868", "Si 2.205 5.762 40.339", "Co 0.301 2.441 42.581", "Si 0.331 2.424 44.889", "Si 4.153 0.217 43.322", "Co 4.182 0.200 45.617", "Si 4.180 0.199 47.913", "Si 4.183 4.644 46.325", "Co 2.259 1.308 48.629", "Si 2.256 1.310 50.935", "Si 2.263 5.751 49.333", "Co 0.334 2.420 51.631", "Si 0.346 2.414 53.923", "Si 4.185 0.196 52.371", "Co -1.579 3.525 54.640", "Si 2.271 1.302 55.357", "Co 2.257 3.534 45.617", "Si 2.255 3.533 47.913", "Si 6.108 1.310 46.325", "Co 0.334 4.642 48.629", "Si 0.331 4.644 50.935", "Si 4.188 2.417 49.333", "Co -1.591 5.754 51.631", "Si -1.578 5.748 53.923", "Si 2.261 3.529 52.371", "Co 0.346 0.191 54.640", "Si 0.346 4.636 55.357", "Co 0.332 0.200 45.617", "Si 0.330 0.199 47.913", "Si 0.334 4.644 46.325", "Co 6.109 1.308 48.629", "Si 6.106 1.310 50.935", "Si -1.587 5.751 49.333", "Co 4.183 2.420 51.631", "Si 4.196 2.414 53.923", "Si 0.336 0.195 52.371", "Co 2.271 3.525 54.640", "Si 6.120 1.302 55.357", "Co -1.593 3.534 45.617", "Si -1.595 3.533 47.913", "Si 2.259 1.310 46.325", "Co 4.184 4.642 48.629", "Si 4.181 4.644 50.935", "Si 0.338 2.417 49.333", "Co 2.259 5.754 51.631", "Si 2.271 5.748 53.923", "Si -1.589 3.529 52.371", "Co 4.196 0.191 54.640", "Si 4.196 4.636 55.357"], "doped": ["Si -1.918 3.330 8.272", "Si 0.006 4.441 9.032", "Si -0.018 4.430 11.387", "Si 1.904 5.541 12.173", "Si 1.885 5.533 14.530", "Si -3.893 6.643 15.319", "Si -3.913 6.634 17.677", "Si -3.843 6.663 8.273", "Si 1.931 1.107 9.032", "Si 1.907 1.096 11.387", "Si 3.829 2.207 12.173", "Si 3.810 2.199 14.529", "Si -1.968 3.309 15.316", "Si -1.988 3.300 17.674", "Si 1.931 3.330 8.272", "Si 3.856 4.441 9.032", "Si 3.832 4.430 11.386", "Si -1.946 5.541 12.174", "Si -1.965 5.533 14.531", "Si -0.043 6.643 15.315", "Si -0.062 6.635 17.672", "Si 0.006 6.663 8.273", "Si 5.781 1.107 9.032", "Si 5.757 1.097 11.386", "Si -0.021 2.207 12.174", "Si -0.040 2.198 14.531", "Si 1.883 3.309 15.315", "Si 1.863 3.301 17.672", "H -1.919 3.330 6.778", "H -3.844 6.664 6.778", "H 1.931 3.329 6.777", "H 0.006 6.664 6.778", "Si 1.860 1.078 18.459", "Si 1.841 1.069 20.816", "Si 3.759 2.178 21.614", "Si 3.738 2.168 23.976", "Si -2.032 3.282 24.741", "Si -2.052 3.273 27.095", "Si -0.150 4.373 27.941", "Si -0.186 4.355 30.323", "Si 1.770 5.484 30.990", "Si -0.065 4.411 18.456", "Si -0.084 4.403 20.812", "Si 1.836 5.512 21.603", "Si 1.817 5.504 23.960", "Si -3.956 6.617 24.731", "Si -3.972 6.610 27.082", "Si 1.794 1.050 27.883", "Si 1.780 1.045 30.236", "Si 3.717 2.163 30.975", "Si 5.708 1.078 18.462", "Si 5.688 1.070 20.821", "Si -0.087 2.181 21.598", "Si -0.106 2.174 23.954", "Si 1.808 3.285 24.758", "Si 1.784 3.281 27.120", "Si 3.722 4.391 27.869", "Si 3.703 4.389 30.218", "Si -2.120 5.520 31.085", "Si 3.784 4.409 18.462", "Si 3.765 4.400 20.821", "Si -2.010 5.513 21.598", "Si -2.028 5.504 23.954", "Si -0.110 6.607 24.758", "Si -0.128 6.593 27.120", "Si 5.652 1.049 27.868", "Si 5.638 1.037 30.217", "Si -0.146 2.099 31.084", "Si 1.737 5.466 33.328", "Si -0.319 -0.164 34.448", "N 3.215 6.320 36.208", "Si 2.106 1.233 37.397", "Si 0.526 0.336 38.905", "Si 3.740 2.179 33.314", "Si -2.023 3.300 34.083", "Si 5.647 3.274 36.411", "Si -0.024 4.447 37.216", "Si -1.524 3.596 39.002", "Si -2.176 5.549 33.468", "Si 3.681 -0.043 34.066", "Si -0.039 6.645 36.390", "Si 5.985 0.880 37.103", "Si 4.279 0.282 39.041", "Si -0.154 2.038 33.468", "Si 1.783 3.237 34.063", "Si 1.878 3.334 36.387", "Si 3.738 4.778 37.105", "Si 2.353 3.617 39.045", "Co 4.243 4.778 39.412", "Si 4.265 4.721 41.835", "Si 0.408 2.455 40.344", "Co 2.340 5.819 42.577", "Si 2.357 5.790 44.885", "Si -1.497 3.602 43.327", "Co 6.232 1.335 39.410", "Si 6.200 1.368 41.834", "Si -1.550 5.848 40.346", "Co 4.300 2.505 42.585", "Si 4.286 2.458 44.893", "Si 0.406 0.256 43.319", "Co 0.379 4.701 39.510", "Si 0.410 4.704 41.865", "Si 4.320 2.526 40.331", "Co -1.515 5.811 42.602", "Si -1.495 5.785 44.903", "Si 2.347 3.597 43.313", "Co 2.439 1.445 39.657", "Si 2.347 1.376 41.935", "Si 2.316 5.818 40.328", "Co 0.406 2.481 42.603", "Si 0.431 2.456 44.904", "Si 4.271 0.266 43.313", "Co 4.281 0.232 45.613", "Si 4.258 0.222 47.910", "Si 4.280 4.674 46.330", "Co 2.335 1.330 48.632", "Si 2.288 1.319 50.941", "Si 2.337 5.773 49.334", "Co 0.365 2.428 51.631", "Si 0.346 2.414 53.923", "Si 4.215 0.203 52.372", "Co -1.579 3.525 54.640", "Si 2.271 1.302 55.357", "Co 2.358 3.565 45.614", "Si 2.334 3.557 47.911", "Si 6.206 1.338 46.329", "Co 0.412 4.664 48.633", "Si 0.362 4.653 50.939", "Si 4.259 2.440 49.333", "Co -1.563 5.762 51.629", "Si -1.578 5.748 53.923", "Si 2.290 3.536 52.372", "Co 0.346 0.191 54.640", "Si 0.346 4.636 55.357", "Co 0.432 0.230 45.620", "Si 0.405 0.223 47.913", "Si 0.436 4.677 46.329", "Co 6.183 1.331 48.632", "Si 6.138 1.319 50.938", "Si -1.510 5.773 49.331", "Co 4.213 2.427 51.630", "Si 4.196 2.414 53.923", "Si 0.364 0.201 52.371", "Co 2.271 3.525 54.640", "Si 6.121 1.302 55.357", "Co -1.492 3.564 45.628", "Si -1.518 3.556 47.918", "Si 2.358 1.341 46.328", "Co 4.262 4.666 48.633", "Si 4.210 4.651 50.939", "Si 0.410 2.438 49.332", "Co 2.287 5.761 51.631", "Si 2.271 5.748 53.923", "Si -1.560 3.536 52.370", "Co 4.196 0.191 54.640", "Si 4.196 4.636 55.357"]}, "notes_on_the_results": {"warnings": ["At the interface r²SCAN puts N 0.96 eV lower as an interstitial, so the main values aren't those of its lowest site.", "Inside Si, r²SCAN puts N 0.23 eV lower as an interstitial, so the main value from there isn't counted from its lowest site.", "Inside CoSi₂, r²SCAN puts N 1.64 eV lower as an interstitial, so the main value from there isn't counted from its lowest site."]}, "run_times": ["r²SCAN relaxation in our DFT code, 51 runs (156 to 157 atoms): 135 to 655 s each on 16 vCPUs (AMD EPYC, Intel Xeon).", "search of the dopant's sites with the learned potential PET-MAD (156 atoms): 412 s on 16 vCPUs (Intel Xeon).", "r²SCAN single point in our DFT code, 28 runs (2 to 157 atoms): 3 to 521 s each on 16 vCPUs (AMD EPYC).", "r²SCAN single point in our DFT code, 4 runs (156 atoms): 547 to 656 s each on 32 vCPUs (AMD EPYC).", "HSE06 single point in our DFT code, 6 runs (156 to 157 atoms): 204 to 2,270 s each on 32 vCPUs (AMD EPYC).", "HSE06 single point in our DFT code, 5 runs (2 to 157 atoms): 7 to 230 s each on 16 vCPUs (AMD EPYC).", "run in our DFT code that needed a larger machine, 4 runs (156 atoms): 545 to 1,651 s each on 60 vCPUs (AMD EPYC, Intel Xeon).", "HSE06 single point in our DFT code, with no result: 3,127 s on 32 vCPUs (AMD EPYC).", "r²SCAN band edges of a bulk crystal in our DFT code, 2 runs (2 atoms): 5 s each on 16 vCPUs (AMD EPYC).", "HSE06 band edges of a bulk crystal in our DFT code (2 atoms): 7 s on 16 vCPUs (AMD EPYC)."]}